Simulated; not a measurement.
{"formula": "Ca2Pd2Pt", "space_group": "C2/c", "property": "Bader charges", "method": {"name": "r²SCAN, with Bader's analysis of the density", "program": "our DFT code", "known_error": "In our tests on over 100 crystals, our DFT code's and VASP's mean charges of an element differed by 0.01 e in the median, and by about 0.3 e at most, in perchlorates, where our DFT code's match a calculation with all the electrons."}, "notes": ["A Bader charge is not an oxidation state: in a salt it's usually smaller, and in an alloy it also counts how the atoms share the space.", "Our own script averages the atoms' charges, and gives any maximum of the density on a bond between two like atoms of a non-metal or metalloid to those atoms.", "Electrons between the atoms, as in an electride, count as an atom's unless the density has a maximum there.", "The values leave out spin–orbit coupling."], "structure": {"cell": {"a": 9.455, "b": 5.564, "c": 8.099, "beta": 105.62}, "sites": [["Ca", "8f", 0.151, 0.1366, 0.1516], ["Pd", "8f", 0.1272, 0.3741, 0.4971], ["Pt", "4e", 0, 0.6955, 0.25]], "relaxed_in": "r²SCAN", "starting_structure": "a calculated one from the Alexandria database"}, "values": {"mean_charges_e": {"Ca": 1.38, "Pd": -0.79, "Pt": -1.18}, "mean_basin_volumes_Å3": {"Ca": 13.5, "Pd": 23.5, "Pt": 28.5}}, "ground_state": {"method": "r²SCAN", "program": "our DFT code", "energy_above_hull_meV_per_atom": 55, "magnetic_order": "none"}, "notes_on_the_results": {"notes": ["The remaining notes are on the crystal's structure and ground state.", "Another structure of this formula, one from Alexandria in space group Immm, lies 23 meV per atom below the crystal."]}, "run_times": {"this_property": ["Our DFT code, r²SCAN single point with Bader charges (10 atoms, 486 k-points): 32 s on 16 vCPUs (Intel Xeon)."]}}